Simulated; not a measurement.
{"formula": "Cs2AcBiSe4", "space_group": "P2/m", "property": "refractive index and optical absorption", "method": {"name": "r²SCAN+rVV10 by independent particles, moved to HSE06's gap, without excitons, local fields, phonons or spin–orbit coupling", "program": "dft", "known_error": "In our tests on 54 crystals with direct gaps over 1.2 eV, it missed the refractive index measured below the gap by 3% on average, while Abbe numbers were about a quarter too high, and absorption near the edge was often only half the measured."}, "notes": ["If p, d or f levels of Bi form a band edge, spin–orbit coupling mixes them, which can shrink the spread between polarisations.", "The onsets share the error of HSE06's gap. In our tests on 56 compounds of Tl, Pb or Bi, HSE06 without spin–orbit coupling missed the measured gap by 0.5 eV on average, and was usually too wide.", "Coordinates of k are in the reciprocal axes of the conventional cell.", "The remaining notes are on the crystal's structure and ground state.", "Without spin–orbit coupling, the gap in r²SCAN+rVV10 of a compound of Pb, Bi or Po can be far wider than the real one, as it is in PbTe and Bi₂Te₃.", "With spin–orbit coupling a gap in r²SCAN+rVV10 is usually too narrow, so it needn't be nearer the real one than the gap without."], "caution": "Some of these results are doubtful; see the notes after them.", "structure": {"cell": {"a": 7.698, "b": 4.462, "c": 8.745, "beta": 107.14}, "sites": [["Cs", "1a", 0, 0, 0], ["Cs", "1e", 0.5, 0.5, 0], ["Bi", "1f", 0, 0.5, 0.5], ["Ac", "1g", 0.5, 0, 0.5], ["Se", "2m", 0.2212, 0, 0.6947], ["Se", "2n", 0.2563, 0.5, 0.3011]], "relaxed_in": "r²SCAN+rVV10", "starting_structure": "a calculated one from the Alexandria database"}, "values": {"refractive_index_at_long_wavelengths": 2.53, "electronic_permittivity": 6.39, "refractive_index_at_589_nm": 2.8, "refractive_index_at_589_nm_by_polarisation": {"nearly perpendicular to the ab plane": 2.64, "at 5° from a": 2.81, "along b": 2.95}, "birefringence_at_long_wavelengths": 0.183, "birefringence_at_589_nm": 0.316, "abbe_number": null, "onset_of_direct_absorption_at_1_per_μm_eV": 2.66, "onset_above_band_gap_eV": 0.41, "onset_of_direct_absorption_at_10_per_μm_eV": 2.93, "direct_absorption_at_589_nm_per_μm": 0, "efficiency_of_an_ideal_solar_cell_0.5_μm_thick_by_direct_absorption_percent": 8.1}, "ground_state": {"method": "r²SCAN+rVV10", "program": "dft", "energy_above_hull_meV_per_atom": 11, "magnetic_order": "none"}, "notes_on_the_results": {"notes": ["Every transition is moved up by 0.33 eV, which makes the least direct gap 2.55 eV, as in HSE06. The band gap in HSE06 is 2.26 eV, and without phonons nothing is absorbed between the two.", "The transition across r²SCAN+rVV10's least direct gap, at the zone-boundary point k = (0.5, 0, 0), is allowed: its Kane energy 2|p|²/m is 1.26 eV, as a mean over polarisations.", "Some polarisation reaches 1 per μm at 2.57 eV, and at 2.88 eV all of them do, a spread of 0.30 eV. The first polarisation lies nearly perpendicular to the bc plane and the last at 20° from c, 78° apart.", "Up to 10 eV, the mean ε₂, smoothed by 0.1 eV, has peaks of 15 at 4.2 eV and 5.9 at 7.1 eV.", "The mean index rises by 0.3236 from 656 to 486 nm, for an Abbe number of 5.6, which doesn't count, since the crystal absorbs at or near those wavelengths.", "Sunlight (AM1.5G) offers 9.6 mA/cm² above the band gap of 2.26 eV, of which a film 500 nm thick on a mirror, with no reflection at its front, absorbs 4.5 by direct transitions. With only the radiative loss of a perfect absorber with that gap, a film's efficiency would be 8.1%.", "Spin–orbit coupling, which is left out, narrows the least direct gap by 0.51 eV, and may move the onsets by as much. The absorption at 589 nm could then be much stronger. A solar cell's efficiency could be far from this one."]}, "run_times": {"this_property": ["HSE06 single point with band energies (8 atoms, 45 k-points, bands at 7 k-points): 31 s on 32 vCPUs (Intel Xeon).", "r²SCAN+rVV10 single point with independent-particle optics, 2 runs (8 atoms, 60 k-points): 45 s (1 k-point for the optics, 29 empty bands) and 11 min (62 empty bands, k·p interpolation between the k-points) on 4 vCPUs (Intel Xeon).", "Together these used 64 vCPU-minutes."]}}